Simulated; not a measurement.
{"formula": "Gd3Fe4AmO12", "space_group": "Pm", "property": "relaxed structure and formation energy", "method": {"name": "r²SCAN+U (U = 2.5 eV on Fe)", "program": "dft", "known_error": "On oxides and halides with a U in our tests, it missed measured formation enthalpies by 0.03 eV per atom and volumes by 1% on average."}, "notes": ["DFT took every step of the relaxation. No distortion of lower symmetry was looked for, except any that an order of spins or orbitals brings, so the crystal may be unstable against one.", "The values with spin–orbit coupling rest on a further run, with no atom moved and the spins started along c. All the others leave it out. With Pa to Cm we haven't tested the coupling's effect on the formation energy against measurement, and it can differ much between functionals and between programs.", "The hull is built from a list of measured and predicted phases of these elements, in the same method. Most of those were relaxed by a learned potential and then loosely by DFT, which in a few left the potential's cell as it was.", "The energies of the metals with a U, and of O₂, F₂ and Cl₂, each have a shift that is fitted to measured formation enthalpies.", "The density takes Am's mass number as 243.", "A label such as Gd1 counts that element's sites, in the structure's order.", "Our list of phases has no other structure of this formula, so none was compared.", "Nearly all the compounds of Am from which the hull is built are copies of like elements' compounds, so a missing competing phase is likelier than usual.", "A partly filled 5f shell has several states in r²SCAN, and a calculation can end in one that is up to 0.1 eV per atom above the lowest, with another gap and another ranking of the magnetic orders. In our tests against measurement, r²SCAN bound trivalent americium too weakly, by about 0.8 eV for each Am atom, and tetravalent by 0.4. So it can make americium divalent where it really isn't.", "The moments on americium are the spins alone, without the orbital moment. In trivalent americium, the usual kind, the orbital moment cancels the spin, so americium may really have no moment.", "Americium has no stable isotope, so this crystal is radioactive.", "With spin–orbit coupling a gap in r²SCAN+U is usually too narrow, so it needn't be nearer the real one than the gap without.", "r²SCAN+U can choose the wrong magnetic order, or give one to a crystal that really has none."], "caution": "Some of these results are doubtful; see the notes after them.", "structure": {"cell": {"a": 5.374, "b": 7.702, "c": 5.613, "beta": 90.16}, "sites": [["Gd", "1a", 0, 0, 0], ["Gd", "1a", 0.4694, 0, 0.5046], ["Gd", "1b", 0.4995, 0.5, 0.6268], ["Fe", "2c", 0.4853, 0.2482, 0.0663], ["Fe", "2c", 0.9833, 0.2493, 0.5631], ["Am", "1b", 0.9741, 0.5, 0.1183], ["O", "1a", 0.5877, 0, 0.102], ["O", "1a", 0.8819, 0, 0.5979], ["O", "1b", 0.0848, 0.5, 0.5411], ["O", "1b", 0.393, 0.5, 0.0313], ["O", "2c", 0.1799, 0.1976, 0.2631], ["O", "2c", 0.2855, 0.1956, 0.7656], ["O", "2c", 0.6765, 0.3005, 0.3713], ["O", "2c", 0.786, 0.2977, 0.8664]], "relaxed_in": "r²SCAN+U (U = 2.5 eV on Fe)", "before_relaxation": {"source": "a guess, made by putting other elements into another crystal's structure, with its cell estimated from like compounds, by learned potentials and a fit to DFT's volumes", "space_group": "Pm", "cell": {"a": 5.386, "b": 7.735, "c": 5.655, "beta": 90}, "sites": [["Gd", "1a", 0, 0, 0], ["Gd", "1a", 0.4657, 0, 0.5025], ["Gd", "1b", 0.4994, 0.5, 0.633], ["Fe", "2c", 0.4835, 0.2496, 0.0683], ["Fe", "2c", 0.9814, 0.25, 0.5654], ["Am", "1b", 0.969, 0.5, 0.1259], ["O", "1a", 0.588, 0, 0.1019], ["O", "1a", 0.8779, 0, 0.6003], ["O", "1b", 0.0853, 0.5, 0.541], ["O", "1b", 0.3877, 0.5, 0.0353], ["O", "2c", 0.1775, 0.1944, 0.2658], ["O", "2c", 0.2841, 0.1946, 0.7672], ["O", "2c", 0.6723, 0.3008, 0.3747], ["O", "2c", 0.7822, 0.3006, 0.8675]]}}, "values": {"formation_energy_eV_per_atom": -2.744, "energy_above_hull_meV_per_atom": 7, "band_gap_eV": 0.69, "gap_is_direct": false, "least_direct_gap_eV": 0.72, "density_g_per_cm3": 8.08, "volume_Å3_per_atom": 11.62, "magnetic_order": "ferrimagnetic", "kind_of_order_is_decided_in_this_method": false, "net_moment_μB_per_formula_unit": 1.0, "formation_energy_with_spin_orbit_eV_per_atom": -2.752, "band_gap_with_spin_orbit_eV": 0.5, "dimensions_of_bonding": 3, "is_polar": true, "nearest_neighbours_Å": {"Fe–O": 2.0, "Gd–O": 2.28, "Am–O": 2.31}, "neighbours": {"Gd1, Gd2 and Gd3": "8 O at 2.28 to 2.73 Å [1 more O at 3.18 to 3.21 Å]", "Fe1 and Fe2": "6 O at 2.00 to 2.04 Å [FeO₆ octahedron]", "Am": "8 O at 2.31 to 2.70 Å [1 more O at 3.16 Å]", "O1 and O2": "2 Fe at 2.00 to 2.01 Å (146° apart) and 2 Gd at 2.28 to 2.35 Å", "O3 and O4": "2 Fe at 2.01 Å (148 to 149° apart), 1 Gd at 2.28 to 2.34 Å and 1 Am at 2.31 to 2.45 Å", "O5": "2 Fe at 2.02 and 2.03 Å (147° apart), 2 Gd at 2.33 and 2.56 Å and 1 Am at 2.70 Å", "O6": "2 Fe at 2.02 and 2.04 Å (148° apart) and 3 Gd (1 at 2.32, 1 at 2.52 and 1 at 2.73 Å)", "O7": "2 Fe at 2.01 and 2.03 Å (146° apart), 2 Gd at 2.31 and 2.68 Å and 1 Am at 2.64 Å", "O8": "2 Fe at 2.01 and 2.04 Å (148° apart), 1 Am at 2.33 Å and 2 Gd at 2.57 and 2.67 Å"}, "shortest_distances_of_other_pairs_Å": {"Gd–Fe": 3.12, "Fe–Am": 3.16, "Gd–Am": 3.75, "Gd–Gd": 3.76, "Fe–Fe": 3.82}, "lowest_mixture_of_other_formulas": [{"formula": "GdFeO3", "space_group": "Pnma", "share_of_atoms": 0.75, "formation_energy_eV_per_atom": -2.815, "structure_is_from": "the Materials Project"}, {"formula": "Fe5Am3O12", "space_group": "Ia-3d", "share_of_atoms": 0.188, "formation_energy_eV_per_atom": -2.369, "structure_is_by_analogy": true}, {"formula": "Am7O12", "space_group": "R-3", "share_of_atoms": 0.059, "formation_energy_eV_per_atom": -3.3, "structure_is_by_analogy": true}, {"formula": "Fe", "share_of_atoms": 0.003}], "energy_above_that_mixture_meV_per_atom": 7}, "notes_on_the_results": {"notes": ["Through its 8 O, Gd1 shares faces with 2 Fe, edges with 2 Gd, 4 Fe and 2 Am, and corners with 6 Gd and 2 Fe. Through its 8 O, Gd2 shares faces with 2 Fe, edges with 4 Gd and 4 Fe, and corners with 2 Gd, 2 Fe and 4 Am. Through its 8 O, Gd3 shares faces with 2 Fe, edges with 2 Gd, 4 Fe and 2 Am, and corners with 4 Gd, 2 Fe and 2 Am. Through its 6 O, Fe1 shares faces with 2 Gd, edges with 2 Gd and 2 Am, and corners with 2 Gd and 6 Fe (Fe–O–Fe 146 to 149°). Through its 6 O, Fe2 shares faces with 1 Gd and 1 Am, edges with 4 Gd, and corners with 1 Gd, 6 Fe (Fe–O–Fe 146 to 148°) and 1 Am. Through its 8 O, Am shares faces with 2 Fe, edges with 4 Gd and 4 Fe, and corners with 6 Gd and 2 Fe.", "The formation energy is relative to ferromagnetic hcp Gd, Fe's fitted energy, distorted double hcp Am (antiferromagnetic in r²SCAN, unlike the real metal) and O₂'s fitted energy.", "The relaxed crystal is itself among the listed phases, one built by analogy with a form of Gd₃YFe₄O₁₂.", "The lowest calculated mixture of competing phases rests on the fitted energy of Fe, with which that metal's compounds are usually off by 0.1 eV for each of its atoms, and seldom by over 0.3. Alloys and other metal-rich compounds of Fe are left out in r²SCAN+U, and one of them might lower the mixture.", "The magnetic order is undecided, since the lowest states are too close to rank with confidence.", "Occupations of the d shells' natural orbitals, out of 1 for each spin, with U = 2.5 eV on Fe: Fe1, majority 1.00 × 3, 0.99 × 2 and minority 0.28, 0.27, 0.10 × 2, 0.09; Fe2, majority 1.00 × 3, 0.99 × 2 and minority 0.28, 0.27, 0.10, 0.09 × 2.", "The band gap is indirect, from Γ to the zone-boundary point k = (0.5, 0, −0.5). Both edges of the gap belong to the minority spin. The least direct gap within one spin lies at the zone-boundary point k = (0.5, 0, −0.5). r²SCAN puts the filled 5f levels of americium too high and the empty ones too low, so the real gap may be much wider than r²SCAN's, as it was by 1.5 to 2 eV in our tests of three dioxides. Here k is in the reciprocal axes of the conventional cell.", "Spin–orbit coupling changes the gap by at most a third, and on average narrows the direct gaps by under a third of the least one, so the bands are taken not to be inverted by it."]}, "run_times": {"relaxation_and_ground_state": ["r²SCAN+U single point, 7 runs (20 atoms, 36 k-points, spin-polarised): 76 s to 4.0 min each on 4 vCPUs, summing to 15 min.", "r²SCAN+U single point, 86 runs (spin-polarised): from 38 s (20 atoms, 60 k-points, light settings) to 13 min (40 atoms, 36 k-points, light settings) on 16 vCPUs, summing to 3.5 h.", "r²SCAN+U relaxation, 4 runs (20 atoms, spin-polarised): from 3.6 min (72 k-points, 7 steps) to 33 min (180 k-points, 10 steps) on 16 vCPUs, summing to 56 min.", "r²SCAN+U search for the lowest filling of the orbitals (20 atoms, 12 k-points, spin-polarised, light settings): 7.5 min on 4 vCPUs (Intel Xeon).", "r²SCAN+U single point with band energies, 3 runs (20 atoms, spin-polarised): from 91 s (60 k-points, bands at 20 k-points) to 5.6 min (168 k-points, bands at 276 k-points) on 16 vCPUs (Intel Xeon), summing to 11 min.", "r²SCAN+U+SOC single point with band energies, 2 runs (20 atoms, 60 k-points): 13 min (bands at 20 k-points) and 63 min (with a search for the band edges over many further k-points) on 16 vCPUs (Intel Xeon).", "Together these used 95 vCPU-hours."]}}